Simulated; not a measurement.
{"formula": "BaTiO3", "space_group": "Pm-3m", "property": "the elastic constants, and the bulk, shear and Young's moduli", "method": {"name": "small strains, starting from the crystal as relaxed in r²SCAN", "program": "our DFT code", "run_in": "r²SCAN", "as_run": ["Our DFT code strained the relaxed crystal, in r²SCAN."], "in_general": "The cell is strained slightly along each independent direction, its atoms are relaxed, and the elastic constants are read from the stresses, in the ground state's own method and magnetic order. The moduli are Hill's means for a dense polycrystal at 0 K. They say how a perfect crystal gives at first, and nothing of when it yields or breaks. Our DFT code, VASP or ABINIT gives the forces and stresses, and our own scripts fit the constants to them. Outside our DFT code they also relax the atoms, and they correct VASP's stress for its cutoff."}, "notes": ["Our DFT code strained the relaxed crystal, in r²SCAN."], "structure": {"cell": {"a": 3.994}, "sites": [["Ba", "1a", 0, 0, 0], ["Ti", "1b", 0.5, 0.5, 0.5], ["O", "3c", 0, 0.5, 0.5]], "relaxed_in": "r²SCAN", "starting_structure": "a calculated one from the Materials Project"}, "values": {"bulk_modulus_in_GPa": 181, "shear_modulus_in_GPa": 119, "Young's_modulus_in_GPa": 293}, "notes_on_the_results": {"notes": ["Elastic constants in GPa (atoms relaxed under strains of about 1%): C₁₁ = 315, C₁₂ = 114, C₄₄ = 133.", "A polycrystal, by Hill's mean: bulk modulus 181 GPa, shear modulus 119 GPa, Young's modulus 293 GPa, Poisson's ratio 0.23."]}, "run_times": {"this_calculation": ["Our DFT code, r²SCAN relaxation in a fixed cell for the elastic constants, 2 runs (5 atoms, 250 k-points, 1 step): 3 to 4 s each on 4 vCPUs (AMD EPYC)."]}}